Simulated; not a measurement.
{"formula": "Zr3NiRu2Ga3", "space_group": "P-62m", "property": "orbital make-up of the electronic states", "method": {"name": "r²SCAN, with Löwdin's projections of the states", "program": "our DFT code", "known_error": "In our tests on 61 crystals, our DFT code and VASP agreed within 0.05 eV on a centre and 1 point on a share nine times in ten, but another choice of orbitals often changes a share by 10 to 60% of itself, and typically moves a centre by 0.1 eV, or by 0.3 for an early metal's d and 0.7 for a metal's p."}, "notes": ["Our DFT code projects the states on free atoms' orbitals, made orthogonal by Löwdin's method, and our own script averages over energy, so counts and shares are approximate.", "A shell's centre is the mean energy of the middle 80% of its filled states, over all its element's atoms, and its marks are the means around their 10% and 90% points. Its count includes its share of the bonds, so a formally empty shell has one too.", "Energies are from the Fermi level, and states are counted down to −12 eV, or −17 for Zr 4d, Ga 4s and Ga 4p. A shell may have gaps between its marks, so its centre is a mean and needn't be a level. Weight in a distant band can pull a mark far out, and the centre too.", "Densities of states are of both spins, and are converged to about 5%, except beside narrow peaks and in dips. Those at the Fermi level are averaged over about 0.1 eV, so beside a steep edge they take in its tail.", "The rest of the states lies in shells that aren't named, such as most elements' outer s, or in no orbital, as between the atoms. Most metals' empty p shells aren't projected on, so their neighbours' counts and shares take in part of that weight."], "values": {"filled_shells": {"Zr 4d": {"electrons_per_atom": 3.0, "centre_eV": -2.37, "lower_mark_eV": -5.2, "upper_mark_eV": -0.4}, "Ni 3d": {"electrons_per_atom": 8.8, "centre_eV": -2.04, "lower_mark_eV": -3.2, "upper_mark_eV": -1.1}, "Ru 4d": {"electrons_per_atom": 7.4, "centre_eV": -2.4, "lower_mark_eV": -3.9, "upper_mark_eV": -1.0}, "Ga 4s": {"electrons_per_atom": 1.1, "centre_eV": -6.8, "lower_mark_eV": -8.8, "upper_mark_eV": -2.6}, "Ga 4p": {"electrons_per_atom": 2.3, "centre_eV": -2.9, "lower_mark_eV": -6.1, "upper_mark_eV": -0.5}}, "states_at_the_fermi_level_per_eV_per_atom": 0.63, "mean_states_per_eV_per_atom_in_ranges_from_the_fermi_level": {"−1.5 to 0 eV": 0.74, "−0.3 to 0 eV": 0.6, "0 to 0.3 eV": 0.52, "0 to 1.5 eV": 0.41}, "shares_at_the_fermi_level_percent": {"Zr 4d": 34, "Ga 4p": 27, "Ru 4d": 22, "Ni 3d": 10, "Ga 4s": 1, "the rest": 7}, "states_at_the_fermi_level_per_eV_per_atom_of_its_element": {"Zr 4d": 0.65, "Ni 3d": 0.55, "Ru 4d": 0.61, "Ga 4s": 0.021, "Ga 4p": 0.51}}, "structure": {"cell": {"a": 7.136, "c": 3.352}, "sites": [["Zr", "3f", 0.3992, 0, 0], ["Ni", "1a", 0, 0, 0], ["Ru", "2d", "1/3", "2/3", 0.5], ["Ga", "3g", 0.7448, 0, 0.5]], "relaxed_in": "r²SCAN", "starting_structure": "a calculated one from the Open Quantum Materials Database"}, "ground_state": {"method": "r²SCAN", "program": "our DFT code", "energy_above_hull_meV_per_atom": 35, "magnetic_order": "none"}, "notes_on_the_results": {"notes": ["Within 1.5 eV of the Fermi level the density of states, per eV and atom and averaged over about 0.1 eV, is highest (1.13) at the lower end of that range. Within 1.5 eV of the Fermi level it is lowest (0.26) at +1.00 eV."]}, "run_times": {"this_property": ["Our DFT code, r²SCAN single point with density of states (9 atoms, 396 k-points, 2,420-point k-mesh for the density of states): 23 s on 16 vCPUs (AMD EPYC)."]}}